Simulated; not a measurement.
{"material": "amorphous Si₈₂Y₁₁P₇ oxide", "family": "silicate glasses and oxynitrides", "design": {"base": "Si", "second": "P", "second_percent": 7, "third": "Y", "third_percent": 11, "fourth": null, "fourth_percent": 0, "nitrogen": 0}, "nominal_atomic_percent": {"O": 66.44, "P": 2.35, "Si": 27.52, "Y": 3.69}, "method": "One cell of this glass, which learned potentials quenched from the melt and DFT then relaxed. One cell's values scatter about the glass's. Springs kept the hot anions from pairing. So fast a quench leaves more disorder than a real glass has, and the composition may really crystallise or unmix. VASP then calculated the cells in r²SCAN+rVV10 at one k-point, without spin. A cell counts as relaxed if no force is over 0.15 eV/Å. A learned potential proposes how the ions follow a strain or a field, and directions in which it slides are pinned. That can leave one cell's modulus a fifth too high. The moduli are Voigt's averages, an upper bound. Neighbours are counted within 1.32 times the cation's usual distance to its three nearest anions, and their means are over the cations. The mean bond length averages each kind of bond's median. The formation energy is from the elements' crystals and molecules, whose runs had their own cutoff and k-meshes, with no correction. The electrons' responses are plain r²SCAN's. The spectrum is of independent electrons on a finer mesh, with the empty bands raised by HSE06's shift. Tauc's line is fitted where α is 30,000 to 200,000 per cm, and no gap is given where it ends well below the cells' lowest transitions. The index is at 633 nm, from ε∞ in a finite field, with that spectrum's dispersion.", "check_against_measurements": {"summary": "Against measurements on dense films and bulk glasses of oxides and oxynitrides, this method's mean error, and its root-mean-square error in a change, were: density 1% low and 5% (45 cases); Young's modulus 18% low and 21% (29 cases); index 1% high and 3% (34 cases); dielectric constant κ 3% low and 37% (76 cases); Tauc gap 13% low and 23% (31 cases, and 1 with no value). Over amorphous materials of all sorts, they were 1% high and 2% for 50 bond lengths, and 1% high and 13% for 53 coordination numbers. No formation energy or thermal conductivity was compared.", "properties": {"density": {"bar": "met", "least_change_taken_as_resolved": "12%"}, "Young's modulus": {"bar": "missed, with an error in a change of 21% (23% among films), against a bar of 11% and 64% for predicting no change", "least_change_taken_as_resolved": "26%"}, "refractive index": {"bar": "missed, with an error in a change of 4.1% among films, against a bar of 3.5% and 19% for predicting no change", "least_change_taken_as_resolved": "7%"}, "dielectric constant κ": {"bar": "missed, with an error in a change of 37% (45% among films), against a bar of 15% and 90% for predicting no change", "least_change_taken_as_resolved": "57%"}, "Tauc gap": {"bar": "missed, with an error in a change of 23%, against a bar of 9% and 39% for predicting no change", "least_change_taken_as_resolved": "26%"}, "mean bond length": {"bar": "missed, with an error in a change of 2.7% among films, against a bar of 2% and 22% for predicting no change", "least_change_taken_as_resolved": "4%"}, "mean coordination number": {"bar": "missed, with an error in a change of 13% (15% among films), against a bar of 10% and 69% for predicting no change", "least_change_taken_as_resolved": "17%"}}}, "atoms_in_the_cell": {"O": 67, "P": 2, "Si": 28, "Y": 4}, "density_g_per_cm3": 2.449, "youngs_modulus_gpa": 45.453, "mean_coordination": 4.176, "mean_bond_length_angstrom": 1.711, "formation_energy_ev_per_atom": -3.017, "static_dielectric_constant": 4.733, "refractive_index": 1.5, "tauc_gap_ev": 6.873, "bulk_modulus_gpa": 19.398, "shear_modulus_gpa": 20.484, "electronic_dielectric_constant": 2.224, "hse06_gap_between_levels_at_gamma_ev": 6.042, "failures": [], "structure_from_the_learned_potential": {"cubic_cell_side_angstrom": 11.567, "positions_angstrom": {"O": [[4.533, 8.309, 8.042], [5.049, 4.881, 2.507], [2.398, 5.239, 10.448], [4.055, 9.906, 2.948], [9.297, 0.313, 11.565], [4.603, 7.372, 3.02], [4.875, 4.94, 11.164], [1.151, 5.468, 5.581], [6.452, 9.24, 3.629], [9.866, 3.171, 2.768], [7.871, 0.143, 9.321], [5.734, 4.596, 5.029], [9.22, 10.502, 2.221], [1.617, 11.143, 2.53], [0.484, 10.551, 7.508], [10.646, 7.226, 7.558], [8.164, 3.589, 0.745], [3.991, 7.375, 10.454], [7.645, 4.49, 3.116], [1.675, 4.627, 8.026], [2.763, 9.713, 6.654], [9.91, 9.467, 8.606], [1.596, 9.123, 11.495], [10.526, 0.384, 9.235], [8.824, 9.403, 4.611], [5.703, 8.785, 1.136], [5.976, 9.133, 10.107], [5.026, 2.704, 6.719], [8.011, 9.553, 0.108], [1.856, 0.113, 10.383], [7.139, 7.083, 11.173], [1.76, 2.679, 9.843], [9.562, 11.31, 6.835], [11.532, 8.007, 9.813], [6.871, 9.078, 6.322], [4.005, 3.574, 9.107], [9.153, 7.407, 9.646], [4.798, 0.781, 5.116], [7.026, 1.175, 6.177], [11.523, 7.204, 0.778], [8.346, 4.973, 10.113], [3.62, 3.011, 4.569], [0.718, 3.684, 3.75], [6.866, 6.493, 8.528], [3.343, 11.011, 0.685], [3.732, 1.013, 2.704], [1.479, 11.384, 5.11], [10.627, 9.629, 0.171], [2.716, 5.512, 3.549], [0.201, 6.205, 3.203], [4.27, 7.66, 5.644], [11.213, 10.071, 3.839], [0.513, 2.565, 1.408], [2.415, 0.738, 7.3], [11.385, 1.194, 3.567], [5.842, 2.545, 3.357], [7.366, 7.06, 4.855], [9.947, 8.023, 2.697], [3.641, 4.995, 6.481], [9.025, 2.434, 10.086], [3.542, 9.921, 9.832], [6.48, 3.093, 10.285], [4.14, 2.244, 11.241], [9.645, 5.586, 1.732], [3.221, 6.257, 1.13], [2.299, 7.14, 7.31], [5.191, 0.394, 7.637]], "P": [[10.328, 7.956, 8.775], [5.557, 1.244, 6.426]], "Si": [[4.533, 8.633, 9.611], [1.774, 11.0, 6.649], [2.39, 4.054, 9.34], [3.635, 5.987, 11.177], [6.134, 4.165, 3.462], [2.496, 10.349, 11.001], [3.891, 6.017, 2.578], [4.934, 3.452, 10.523], [7.811, 6.46, 9.797], [4.427, 3.861, 5.698], [8.855, 4.21, 2.066], [3.21, 11.074, 2.302], [3.399, 8.254, 6.81], [10.711, 6.739, 2.113], [8.016, 3.519, 10.697], [6.74, 8.625, 11.465], [2.13, 5.613, 6.832], [4.493, 1.814, 3.867], [5.239, 8.803, 2.695], [10.558, 10.899, 7.986], [9.274, 10.405, 0.614], [9.138, 0.811, 10.008], [11.399, 2.655, 2.847], [1.182, 5.205, 3.99], [7.406, 8.654, 4.833], [0.1, 8.475, 11.368], [9.795, 9.495, 3.349], [0.58, 11.367, 3.794]], "Y": [[6.094, 6.888, 6.552], [3.427, 1.09, 8.999], [7.58, 10.911, 7.391], [2.026, 1.79, 0.25]]}}, "structure_relaxed_by_dft": {"cubic_cell_side_angstrom": 11.555, "positions_angstrom": {"O": [[4.568, 8.328, 8.044], [5.021, 4.821, 2.475], [2.399, 5.284, 10.395], [4.01, 9.839, 2.945], [9.217, 0.319, 11.554], [4.578, 7.306, 3.048], [4.879, 4.963, 11.126], [1.152, 5.576, 5.571], [6.418, 9.193, 3.643], [9.871, 3.143, 2.683], [7.88, 0.108, 9.258], [5.704, 4.561, 4.997], [9.251, 10.535, 2.256], [1.58, 11.079, 2.534], [0.528, 10.549, 7.512], [10.622, 7.18, 7.551], [8.15, 3.596, 0.699], [3.999, 7.405, 10.459], [7.624, 4.43, 3.092], [1.655, 4.625, 7.994], [2.804, 9.729, 6.663], [9.885, 9.461, 8.482], [1.588, 9.116, 11.444], [10.532, 0.341, 9.263], [8.785, 9.399, 4.625], [5.676, 8.718, 1.157], [6.012, 9.117, 10.133], [5.012, 2.688, 6.707], [8.014, 9.501, 0.206], [1.867, 0.134, 10.366], [7.157, 7.045, 11.192], [1.78, 2.698, 9.856], [9.627, 11.389, 6.8], [11.472, 8.053, 9.777], [6.86, 9.053, 6.336], [4.002, 3.613, 9.068], [9.092, 7.467, 9.592], [4.766, 0.746, 5.137], [7.0, 1.165, 6.151], [11.459, 7.223, 0.746], [8.413, 4.983, 10.069], [3.583, 2.975, 4.573], [0.625, 3.702, 3.862], [6.808, 6.465, 8.558], [3.322, 10.993, 0.693], [3.696, 0.968, 2.721], [1.515, 11.377, 5.104], [10.623, 9.676, 0.168], [2.687, 5.43, 3.52], [0.206, 6.212, 3.158], [4.279, 7.65, 5.65], [11.195, 10.05, 3.911], [0.651, 2.589, 1.508], [2.438, 0.774, 7.293], [11.368, 1.185, 3.59], [5.806, 2.495, 3.355], [7.362, 7.028, 4.876], [9.923, 8.034, 2.703], [3.623, 4.992, 6.458], [9.022, 2.418, 10.035], [3.581, 9.942, 9.832], [6.496, 3.144, 10.197], [4.175, 2.261, 11.194], [9.602, 5.593, 1.735], [3.204, 6.238, 1.121], [2.335, 7.153, 7.354], [5.189, 0.391, 7.648]], "P": [[10.29, 7.963, 8.729], [5.538, 1.226, 6.43]], "Si": [[4.566, 8.648, 9.612], [1.812, 11.013, 6.648], [2.38, 4.073, 9.315], [3.634, 6.006, 11.154], [6.11, 4.114, 3.438], [2.497, 10.349, 10.975], [3.866, 5.963, 2.568], [4.951, 3.483, 10.468], [7.805, 6.453, 9.791], [4.399, 3.841, 5.688], [8.839, 4.192, 2.034], [3.172, 11.02, 2.308], [3.427, 8.266, 6.822], [10.675, 6.747, 2.096], [8.033, 3.529, 10.637], [6.743, 8.583, 11.498], [2.125, 5.643, 6.832], [4.457, 1.77, 3.882], [5.202, 8.741, 2.715], [10.586, 10.911, 7.962], [9.258, 10.412, 0.648], [9.122, 0.792, 9.984], [11.401, 2.655, 2.886], [1.147, 5.216, 3.999], [7.379, 8.622, 4.843], [0.079, 8.499, 11.336], [9.784, 9.496, 3.38], [0.575, 11.346, 3.815]], "Y": [[6.081, 6.842, 6.564], [3.456, 1.102, 9.002], [7.647, 10.895, 7.305], [2.077, 1.806, 0.264]]}}, "run_times": ["melt and quench on the learned potential PET-MAD-S 1.6 (with VASP's single points, to correct its pressure), 6 runs (98 to 101 atoms): 4,653 to 5,206 s each on 4 vCPUs (Intel Xeon).", "r²SCAN+rVV10 relaxation in VASP, 6 runs (98 to 101 atoms): 259 to 800 s each on 16 vCPUs (AMD EPYC, Intel Xeon).", "r²SCAN response to a field in VASP, 4 runs (99 to 101 atoms): 1,381 to 2,161 s each on 16 vCPUs (AMD EPYC).", "r²SCAN response to a field in VASP (again, by damped steps, as the Born charges had missed their sum rule), 2 runs (101 atoms): 1,352 to 3,385 s each on 16 vCPUs (AMD EPYC, Intel Xeon).", "r²SCAN+rVV10 force constants in VASP, 4 runs (99 to 101 atoms): 438 to 777 s each on 16 vCPUs (AMD EPYC, Intel Xeon).", "r²SCAN+rVV10 elastic constants in VASP, 6 runs (98 to 101 atoms): 753 to 1,340 s each on 16 vCPUs (AMD EPYC, Intel Xeon).", "HSE06 levels in VASP, 4 runs (99 to 101 atoms): 178 to 417 s each on 16 vCPUs (AMD EPYC, Intel Xeon).", "r²SCAN optical spectrum in VASP, 4 runs (99 to 101 atoms): 385 to 2,208 s each on 16 vCPUs (AMD EPYC, Intel Xeon)."]}